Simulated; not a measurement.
{"formula": "CaCu(CO3)2", "space_group": "P-1", "property": "refractive index and optical absorption", "method": {"name": "r²SCAN by independent particles, moved to HSE06's gap, without excitons, local fields, phonons or spin–orbit coupling", "program": "dft", "known_error": "We have no test on magnets, and in our tests on 54 other crystals with direct gaps over 1.2 eV, it missed the refractive index measured below the gap by 3% on average."}, "notes": ["The onsets share the error of HSE06's gap. In our tests on nine magnetic oxides of copper, HSE06's gap was always wider than the measured one, by 1.4 eV on average.", "Coordinates of k are in the reciprocal axes of the conventional cell.", "The remaining notes are on the crystal's structure and ground state.", "r²SCAN can choose the wrong magnetic order, or give one to a crystal that really has none."], "caution": "Some of these results are doubtful; see the notes after them.", "structure": {"cell": {"a": 4.597, "b": 4.924, "c": 5.842, "alpha": 92.58, "beta": 109.4, "gamma": 116.87}, "sites": [["Ca", "1a", 0, 0, 0], ["Cu", "1g", 0, 0.5, 0.5], ["C", "2i", 0.4942, 0.2789, 0.73], ["O", "2i", 0.2253, 0.3056, 0.7295], ["O", "2i", 0.2386, 0.478, 0.2821], ["O", "2i", 0.4941, 0.026, 0.7552]], "relaxed_in": "r²SCAN", "starting_structure": "a calculated one from the Alexandria database"}, "values": {"refractive_index_at_long_wavelengths": 1.71, "electronic_permittivity": 2.92, "refractive_index_at_589_nm": 1.73, "refractive_index_at_589_nm_by_polarisation": {"at 40° from c": 1.57, "at 51° from c": 1.77, "at 28° from a": 1.84}, "birefringence_at_long_wavelengths": 0.25, "birefringence_at_589_nm": 0.272, "abbe_number": 39, "onset_of_direct_absorption_at_1_per_μm_eV": 4.11, "onset_above_band_gap_eV": 0.29, "onset_of_direct_absorption_at_10_per_μm_eV": 4.81, "direct_absorption_at_589_nm_per_μm": 0, "efficiency_of_an_ideal_solar_cell_0.5_μm_thick_by_direct_absorption_percent": 0.0}, "ground_state": {"method": "r²SCAN", "program": "dft", "energy_above_hull_meV_per_atom": 2, "magnetic_order": "ferromagnetic", "kind_of_order_is_decided_in_this_method": false}, "notes_on_the_results": {"notes": ["Every transition is moved up by 2.51 eV, which makes the least direct gap 4.09 eV, as in HSE06. The band gap in HSE06 is 3.82 eV, and without a phonon or the flip of a spin nothing is absorbed between the two.", "The transition across r²SCAN's least direct gap, at a point near k = (−0.23, 0.54, 0.45), is forbidden or nearly so: its Kane energy 2|p|²/m is under 0.01 eV. No transition at that point up to 3.0 eV higher has a mean Kane energy of 1 eV.", "Some polarisation reaches 1 per μm at 4.09 eV, and at 4.26 eV all of them do, a spread of 0.17 eV. The first polarisation lies at 19° from c and the last at 26° from b, 82° apart.", "Up to 11 eV, the mean ε₂, smoothed, has peaks of 1.8 at 5.0 eV and 1.1 at 7.3 eV.", "The shift exceeds the gap that it corrects, so the strength of the absorption near the edge is uncertain. Where that absorption is strong, the index is uncertain too, even at long wavelengths. In a magnet one shift for all transitions is crude, and those within an ion's own shell, which colour many such crystals, are missing. Local fields, which are strong in a molecule or a molecular ion, would lower the index most along its bonds, and can halve the birefringence, though they hardly changed a carbonate's.", "The remaining notes are on the crystal's structure and ground state.", "The crystal's relaxation began in space group R-3 with 10 atoms in the primitive cell, and didn't keep that symmetry.", "The magnetic order is undecided, since the lowest states are too close to rank with confidence.", "Without a U, the gap in r²SCAN of a compound with moments on an open d shell can be several times too narrow."]}, "run_times": {"this_property": ["HSE06 single point with band energies (10 atoms, 80 k-points, bands at 7 k-points, spin-polarised): 43 s on 16 vCPUs (AMD EPYC).", "r²SCAN single point with independent-particle optics, 2 runs (10 atoms, 384 k-points, spin-polarised): 39 s (1 k-point for the optics, 19 empty bands) and 3.4 min (32 empty bands) on 16 vCPUs (AMD EPYC).", "Together these used 75 vCPU-minutes."]}}